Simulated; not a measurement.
{"formula": "LaMoO5", "space_group": "P2_1/c", "property": "dielectric response", "method": {"name": "r²SCAN perturbation theory, at 0 K", "program": "dft"}, "notes": ["The indices and the reflectance, at normal incidence, hold well below the gap and above the vibrations, and the polarisability is by Clausius and Mossotti's relation. A single permittivity is a mean over directions, and the single index and the reflectance follow from the mean electronic permittivity. The principal indices are listed lowest first, and the birefringence is their spread.", "Tensors have x along a and y in the plane of a and b, and a Born tensor is that of the atom at its site's listed position, with a row for each direction of the field. An element's sites are numbered in the structure's order.", "The listed frequencies are harmonic, at Γ and transverse, with each degenerate set given once, and a negative one is imaginary. Stability away from Γ wasn't calculated.", "The remaining notes are on the crystal's structure and ground state.", "The gap in r²SCAN is typically 20 to 30% too narrow, by our tests."], "caution": "Some of these results are doubtful; see the notes after them.", "values": {"static_permittivity": null, "electronic_permittivity": 3.54, "ionic_permittivity": null, "refractive_index": 1.88, "principal_refractive_indices": [1.856, 1.876, 1.913], "birefringence": 0.057, "reflectance_below_the_gap": 0.094, "electronic_polarisability_Å3_per_formula_unit": 12.6, "static_permittivity_tensor": null, "electronic_permittivity_tensor": [[3.5, 0, -0.09], [0, 3.52, 0], [-0.09, 0, 3.6]], "born_charges_e": [{"site": "La", "mean": 4.59, "tensor": [[4.66, 0.07, -0.53], [0.65, 4.42, -0.42], [-0.35, -0.29, 4.68]]}, {"site": "Mo", "mean": 4.44, "tensor": [[4.19, 0.01, 0.05], [-0.17, 4.5, -0.11], [-0.04, -0.18, 4.64]]}, {"site": "O1", "mean": -1.36, "tensor": [[-1.5, 0.46, 0.49], [0.54, -0.93, -0.23], [0.49, -0.22, -1.65]]}, {"site": "O2", "mean": -2.09, "tensor": [[-2.61, -1.06, 0.79], [-1.19, -1.81, 0.26], [0.81, 0.38, -1.85]]}, {"site": "O3", "mean": -1.66, "tensor": [[-1.75, -0.04, -1.37], [0.03, -0.83, 0.13], [-1.47, -0.03, -2.41]]}, {"site": "O4", "mean": -1.9, "tensor": [[-0.91, -1.08, -0.22], [-0.96, -3.83, -0.67], [-0.28, -0.85, -0.98]]}, {"site": "O5", "mean": -2.01, "tensor": [[-2.08, -1.17, 0.79], [-0.93, -1.51, 0.7], [0.83, 0.73, -2.42]]}], "infrared_active_frequencies_cm-1": [-48, -40, 24, 47, 96, 114, 122, 130, 130, 143, 147, 161, 170, 177, 177, 196, 198, 234, 239, 286, 294, 332, 339, 341, 345, 357, 360, 381, 384, 478, 479, 721, 724, 766, 815, 841, 892, 927, 937], "permittivity_that_each_adds": null, "other_optical_frequencies_cm-1": [59, 76, 81, 93, 98, 119, 121, 122, 128, 143, 155, 163, 174, 188, 203, 208, 214, 216, 249, 253, 308, 314, 319, 332, 349, 355, 365, 373, 390, 394, 442, 443, 735, 736, 800, 810, 843, 858, 859, 913, 938, 968], "highest_polar_longitudinal_frequency_cm-1": 967}, "structure": {"cell": {"a": 5.417, "b": 13.11, "c": 7.163, "beta": 115.57}, "sites": [["La", "4e", 0.1591, 0.0686, 0.2844], ["Mo", "4e", 0.4157, 0.1329, 0.8544], ["O", "4e", 0.0466, 0.5516, 0.9859], ["O", "4e", 0.2142, 0.0564, 0.9497], ["O", "4e", 0.2844, 0.6601, 0.4278], ["O", "4e", 0.2613, 0.2495, 0.2577], ["O", "4e", 0.4842, 0.5749, 0.8299]], "relaxed_in": "r²SCAN", "starting_structure": "a calculated one from the Alexandria database"}, "ground_state": {"method": "r²SCAN", "program": "dft", "energy_above_hull_meV_per_atom": 59, "magnetic_order": "none"}, "notes_on_the_results": {"notes": ["The static permittivity is too unsure to count as a result. A vibration at Γ is imaginary, at 48i cm⁻¹, so in r²SCAN the crystal would distort, unless zero-point motion or heat holds it. The ions' response holds only at a minimum. Moving the atoms along the vibration at 48i cm⁻¹ would lower the space group to Pc. From the electrons and the real vibrations alone, the static permittivity would be 8.84 along b, and from 9.94 to 10.3 in the plane of a and c, with a mean of 9.69. That leaves out a polar vibration that came out imaginary or at zero, so a real crystal's value may be far higher for a field along that vibration's dipole.", "The lowest optical vibration's kinetic energy is 83% O and 14% Mo, and the highest one's 88% O and 12% Mo.", "By site, the lowest vibration's kinetic energy is 63% O1 and 14% Mo.", "The structure's symmetry forbids piezoelectricity."], "on_the_method": {"known_error": "In our tests against measurements, in r²SCAN, electronic permittivities under 5, in transition metals' compounds, were typically 10% off (4 crystals)."}}, "run_times": {"this_property": ["r²SCAN DFPT Γ-point phonons, permittivity and Born charges with their ground state (28 atoms, 40 k-points, further k-points of its own for the field's response): 2.0 min on 16 vCPUs (AMD EPYC)."]}}